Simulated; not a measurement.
{"step": "Ti(C6H6)(NH2)* → Ti(NH2)* + C6H6*", "abbreviations": {"C6H6": "benzene, C6H6"}, "face": "TiN(100)", "about": "Part of a network of reactions for the thermal atomic layer deposition of TiN on itself. The slab was cut from the crystal at rev-vdW-DF2's lattice (a = 4.230 Å), and is 6.4 Å thick, with its lowest 50% of atoms held and N and Ti outermost. In rev-vdW-DF2 it had the lowest surface energy of 6 endings with the film's own formula, of 6 low-index faces that aren't polar, each in its smallest cell. In rev-vdW-DF2's tests of this slab with Cl, CO and an adatom, a finer k-mesh than the energies' moved an energy of adsorption by up to 0.03 eV (1.4%), a wider cell (where the site was the same) by 0.010 eV (0.5%), and more held layers by 0.12 eV (6.2%), where the percentages are of those energies' mean size. Its low work function can bring the program's warning of density in the vacuum, but 7.5 Å more vacuum moved the energies of NH₃, NH₂ and Br by under 0.001 eV (0.1% of their binding). Vibrations are taken on a rigid slab, so by the reduced mass the stretch of a bond to one of its N, other than H's, can be a quarter or more too low.", "method": "Plane-wave PAW DFT in our DFT code. rev-vdW-DF2 made the structures and vibrations, from starts that learned potentials proposed, and r²SCAN+rVV10, optB88-vdW and RPBE are single points on those structures. optB88-vdW is close kin to rev-vdW-DF2, so their agreement shows little, and RPBE has no dispersion, so it binds large fragments too weakly. A star marks what is adsorbed. Each fragment is alone in its cell on a clean face, where a film that grows is crowded and rough. Energies are electronic, with no zero-point energy unless they say so. The slab is Ti48N48, with its lowest 48 atoms held, in a cell of 1.07 nm² by 25 Å, with a dipole correction. Its k-mesh is 2×2 shifted for structures and 3×3 for energies, which are extrapolated from a Gaussian smearing of 0.2 eV. Each energy had a search for lower electronic states. rev-vdW-DF2's also tested for a magnet, and the other methods have spin only where it found one. Wavenumbers are with the slab held still, so by the reduced mass the stretch of a bond to one of its atoms is too low, by up to about half where that atom is much the lighter. Reactants and products are each at their lowest found, and apart, from runs that aren't among those timed here. Atoms count as bonded within 1.22 times the sum of their covalent radii plus 0.1 Å, and hollows of different stacking aren't told apart.", "search": "The learned potential PET-MAD began 32 scans, and refined the lowest, which it also tried at 24 other places. Another learned potential climbed from 32 copies of the lowest tops. DFT tried 1 of the lowest paths, and a lower one may exist. Moves between sites and conformers are taken to be faster than the step. One calculator jumped between all these structures, which is the likely cause of any warning on its trajectory's energy.", "known_errors": ["Against 15 barriers of small molecules on Ru, Rh, Ir and NiAl, derived from measurements (three are those of functionals that match molecular beams, one of them RPBE), the mean absolute error was 0.41 eV (46% of the mean size) in rev-vdW-DF2, 0.50 (55%) in r²SCAN+rVV10, 0.35 (39%) in optB88-vdW and 0.16 (18%) in RPBE. On average rev-vdW-DF2 put the 7 from the gas 0.56 eV (77%) too low, the 5 splittings on the surface 0.29 eV (31%) too low and the 3 recombinations 0.28 eV (22%) too high. In rev-vdW-DF2, 29 differences between them of over 0.2 eV (0.87 on average) were 58% off, and 86% had the right sign. So rev-vdW-DF2 missed our pass mark (0.2 eV and 25%, with differences under 50% off and 85% right in sign). RPBE met it. Trends between faces are barely tested. No measured case had a halogen, a precursor or a large ligand, or was on Mo or a silicide.", "In all 26 whole reactions that were checked against tabulated enthalpies (of metal halides, carbonyls and RuO₄), all four methods put the way from the gaseous precursor to the film too far uphill, by a mean 1.6 to 1.9 eV a molecule (47% to 57% of the mean size). Their spread doesn't show this error, and how it's shared among the steps is unknown.", "A random 162 steps were searched again on PET-MAD alone, about three times as hard and from another seed. In rev-vdW-DF2 its top was over 0.1 eV lower (about 14% of a typical barrier) in 24, and that much higher in 11. Only 10 of the lower ones were converged saddles that lead to the products, and those were at most 0.5 eV lower.", "As a test of the program alone, VASP made r²SCAN+rVV10 single points on the same structures for 1099 steps of smaller fragments without spin. Its barriers differed from our DFT code's by a mean 0.004 eV (0.6% of their mean size), and by at most 0.03."], "outcome": "The top is a saddle that was converged on DFT's forces, with a negative curvature along its mode. DFT relaxations from its two sides gave the structures before and after it. Those could stop at 0.05 eV/Å, so either may be a shelf and no true minimum.", "top_above_the_reactants_eV": {"rev-vdW-DF2": 1.83, "r²SCAN+rVV10": 1.8, "optB88-vdW": 1.68, "RPBE": 1.77, "range": "0.15 eV, 8% of their mean size (0.15 eV without RPBE)"}, "reaction_energy_eV": {"rev-vdW-DF2": 1.73, "r²SCAN+rVV10": 1.72, "optB88-vdW": 1.59, "RPBE": 1.61, "range": "0.14 eV, 8% of their mean size (0.14 eV without RPBE)", "signs": "agree"}, "rates": {"about": "By transition-state theory, at kT/h over the highest in free energy of the top and the two sides, with no tunnelling, diffusion or count of equivalent paths. Where two fragments meet, a constant is per site, and is to be multiplied by both coverages. The adsorbate's atoms vibrate harmonically on a rigid slab, with imaginary modes and those under 50 cm⁻¹ raised to that, which understates the entropy of what is loosely bound.", "°C": [200, 300, 400], "forward": {"rev-vdW-DF2_zero_point_change_to_the_top_eV": 0.0, "rev-vdW-DF2_prefactor_over_the_top_at_300_°C_per_s": "5.2e+13", "log10_rate_constant_per_s": {"rev-vdW-DF2": [-5.8, -2.3, 0.1], "r²SCAN+rVV10": [-5.5, -2.1, 0.3], "optB88-vdW": [-4.2, -1.0, 1.2], "RPBE": [-5.1, -1.8, 0.6], "range": [1.6, 1.3, 1.1], "range_without_RPBE": [1.6, 1.3, 1.1]}}, "backward": {"rev-vdW-DF2_zero_point_change_to_the_top_eV": -0.03, "rev-vdW-DF2_prefactor_over_the_top_at_300_°C_per_s": "2.0e+12", "log10_rate_constant_per_s": {"rev-vdW-DF2": [11.6, 11.7, 11.8], "r²SCAN+rVV10": [11.8, 11.9, 12.0], "optB88-vdW": [11.6, 11.8, 11.9], "RPBE": [11.0, 11.2, 11.4], "range": [0.8, 0.7, 0.6], "range_without_RPBE": [0.2, 0.2, 0.2]}}}, "in_rev-vdW-DF2": {"apart": {"Ti(C6H6)(NH2)*": "Ti to 1 N and 4 Ti; N to 1 Ti", "Ti(NH2)*": "Ti to 1 N and 4 Ti; N to 1 Ti", "C6H6*": "no bond to the slab"}, "along_the_path": {"before": {"eV_against_the_top_on_the_structures_mesh": -0.45, "parting_Ti1–C4_Å": 2.24, "bonded": "Ti to 1 N and 4 Ti; C to 1 Ti (×2); N to 1 Ti"}, "top": {"eV_against_the_top_on_the_structures_mesh": 0.0, "parting_Ti1–C4_Å": 3.14, "bonded": "Ti to 1 N and 4 Ti; N to 1 Ti"}, "after": {"eV_against_the_top_on_the_structures_mesh": -0.09, "parting_Ti1–C4_Å": 3.87, "bonded": "Ti to 1 N and 4 Ti; N to 1 Ti"}}, "at_the_top": {"bonds_to_the_slab_Å": {"Ti1–N(s)": [1.86], "Ti1–Ti(s)": [2.81, 2.85, 2.99, 3.05], "N14–Ti(s)": [2.27]}, "own_bonds_Å": {"C2–C4": 1.4, "C4–C6": 1.41, "C6–C8": 1.39, "C8–C10": 1.4, "C2–C12": 1.4, "C10–C12": 1.4, "Ti1–N14": 2.02}, "bader_charge_e": 0.15, "bader_charges_e": {"Ti1": 0.93, "C2": -0.02, "C4": -0.06, "C6": -0.03, "C8": -0.04, "C10": -0.07, "C12": -0.03, "N14": -1.28}, "work_function_eV": {"clean": 3.17, "with_it": 2.97}, "d_band_centre_of_the_bonded_atoms_when_clean_eV": 0.79, "moment_of_the_cell_μB": 1.13, "largest_move_of_a_slab_atom_Å": 0.15, "wavenumbers_cm-1": "55i 41 57 60 70 115 121 129 134 273 332 393 397 411 510 548 570 587 595 662 686 812 817 892 944 958 975 998 1018 1020 1121 1142 1158 1325 1337 1449 1449 1454 1548 1555 2982 3041 3070 3073 3085 3087 3330 3418", "structure_Å": "Ti1 0.00 0.00 1.84; C2 -3.25 -1.71 3.21; H3 -2.57 -2.55 3.36; C4 -2.77 -0.39 3.27; H5 -1.75 -0.20 3.62; C6 -3.66 0.69 3.12; H7 -3.28 1.71 3.20; C8 -5.01 0.45 2.89; H9 -5.71 1.28 2.79; C10 -5.49 -0.87 2.81; H11 -6.56 -1.05 2.67; C12 -4.61 -1.94 2.98; H13 -4.98 -2.97 2.94; N14 0.58 -1.90 2.23; H15 -0.09 -2.58 2.60; H16 1.51 -2.13 2.60; Ti(s) -0.25 2.26 -0.10; Ti(s) -2.00 -0.35 -0.10; Ti(s) 0.61 -2.07 -0.03; Ti(s) 2.31 0.53 -0.09; N(s) 0.16 0.10 -0.02"}}, "run_times": ["a search for a fragment's poses with the learned potential PET-MAD (112 atoms): 1,016 s on 16 vCPUs (Intel Xeon).", "a search for a step's saddles with the learned potential PET-MAD (112 atoms): 2,087 s on 16 vCPUs (Intel Xeon).", "rev-vdW-DF2 search for a saddle and its ends in our DFT code, with the learned potential PET-MAD choosing the steps, 2 runs (112 atoms): 959 to 1,232 s each on 16 vCPUs (AMD EPYC).", "rev-vdW-DF2 relaxation of a slab in our DFT code (96 atoms): 72 s on 16 vCPUs (Intel Xeon).", "rev-vdW-DF2 single point on a slab in our DFT code, with a search for lower electronic states, 2 runs (96 atoms): 53 to 339 s each on 16 vCPUs (AMD EPYC, Intel Xeon).", "r²SCAN+rVV10 single point on a slab in our DFT code, with a search for lower electronic states (96 atoms): 141 s on 16 vCPUs (AMD EPYC).", "optB88-vdW single point on a slab in our DFT code, with a search for lower electronic states (96 atoms): 53 s on 16 vCPUs (AMD EPYC).", "RPBE single point on a slab in our DFT code, with a search for lower electronic states (96 atoms): 125 s on 16 vCPUs (Intel Xeon).", "searches for saddles and their ends with a learned potential, and not DFT (112 atoms): 30 s on one shared H100.", "rev-vdW-DF2 single point on a slab in our DFT code, with a search for lower electronic states (112 atoms): 653 s on 32 vCPUs (Intel Xeon).", "r²SCAN+rVV10 single point on a slab in our DFT code, with a search for lower electronic states (112 atoms): 329 s on 32 vCPUs (AMD EPYC).", "optB88-vdW single point on a slab in our DFT code, with a search for lower electronic states (112 atoms): 231 s on 32 vCPUs (AMD EPYC).", "RPBE single point on a slab in our DFT code, with a search for lower electronic states (112 atoms): 314 s on 32 vCPUs (Intel Xeon).", "rev-vdW-DF2 force constants of an adsorbate by finite differences in our DFT code, 3 runs (112 atoms): 1,431 to 1,732 s each on 16 vCPUs (AMD EPYC, Intel Xeon)."]}